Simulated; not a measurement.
{"formula": "Hf6Rh7Ga16", "space_group": "Fm-3m", "property": "phonon spectrum", "method": {"name": "harmonic phonons by finite displacements in r²SCAN", "program": "Our DFT code for the forces and phonopy 4.13 for the interpolation, with our own scripts for the force constants and sums", "known_error": "In our tests of r²SCAN, 11 of 136 crystals with a measured structure had an imaginary mode, and in 7 crystals whose lowest mode was at 20i to 73i cm⁻¹, VASP's lay within 9 cm⁻¹ of it."}, "notes": ["The force constants are from frozen waves at 3 distinct wavevectors, on a superlattice that is at least 17 Å across.", "The electrons are smeared by 0.15 eV, which weakens any anomaly that comes from the Fermi surface.", "The zone's boundary is listed only where a wave doubles the cell.", "In a metal an imaginary mode can depend on the functional: in our test on a compound without moments, one of about 70i cm⁻¹ in r²SCAN was a real 75 in PBEsol.", "The k-points can move a metal's low modes far: in our tests a denser mesh raised one by half in one metal, and made a large imaginary one real in another.", "The dispersion's lines are in the reciprocal axes of the conventional cell, and run from Γ up to the wave that doubles the primitive cell. A point with * is interpolated, which is least sure for the lowest branches, and can make a real mode imaginary.", "A negative frequency is an imaginary one.", "The values leave out spin–orbit coupling."], "caution": "Some of these results are doubtful; see the notes after them.", "structure": {"cell": {"a": 12.248}, "sites": [["Hf", "24e", 0.3091, 0, 0], ["Rh", "4a", 0, 0, 0], ["Rh", "24d", 0, 0.25, 0.25], ["Ga", "32f", 0.1224, 0.1224, 0.1224], ["Ga", "32f", 0.3442, 0.3442, 0.3442]], "relaxed_in": "r²SCAN", "starting_structure": "a calculated one from the Materials Project"}, "values": {"has_imaginary_modes": true, "most_imaginary_frequency_cm-1": -40, "most_imaginary_at": "X", "highest_frequency_cm-1": 264, "optical_frequencies_at_gamma_cm-1": [16, 16, 33, 33, 33, 34, 34, 34, 75, 75, 75, 81, 81, 81, 86, 86, 86, 88, 103, 103, 116, 116, 116, 119, 119, 119, 125, 125, 126, 126, 126, 127, 127, 127, 133, 143, 143, 143, 144, 144, 144, 152, 152, 152, 155, 155, 163, 165, 165, 165, 176, 176, 176, 176, 176, 176, 179, 183, 183, 183, 190, 190, 190, 200, 200, 200, 201, 204, 229, 229, 229, 229, 229, 237, 237, 237, 259, 259, 259, 259, 259, 259, 259, 259], "frequencies_at_zone_boundary_cm-1": {"X": [-40, 25, 25, 34, 51, 52, 61, 61, 62, 62, 70, 72, 74, 74, 76, 76, 79, 89, 90, 90, 93, 93, 96, 99, 102, 102, 112, 113, 115, 119, 119, 121, 129, 131, 132, 140, 140, 140, 144, 144, 144, 148, 148, 149, 150, 151, 151, 154, 154, 157, 158, 158, 163, 166, 170, 170, 173, 174, 174, 174, 175, 179, 179, 183, 190, 190, 191, 195, 195, 197, 204, 217, 232, 232, 242, 242, 245, 246, 252, 252, 252, 253, 255, 255, 261, 261, 264], "L": [-28, -28, 28, 35, 35, 42, 42, 51, 65, 65, 75, 75, 75, 75, 76, 81, 84, 84, 86, 88, 89, 89, 103, 103, 107, 107, 114, 119, 119, 119, 119, 125, 129, 129, 130, 130, 130, 142, 144, 144, 144, 148, 148, 150, 152, 152, 153, 155, 159, 159, 165, 167, 167, 168, 170, 170, 170, 172, 172, 172, 172, 180, 182, 182, 189, 191, 191, 197, 197, 201, 206, 225, 225, 232, 235, 235, 246, 247, 247, 252, 252, 257, 258, 259, 259, 262, 262]}, "dispersion_cm-1": {"(ζ, 0, 0)": {"ζ = 0": [0, 0, 0, 16, 16, 33, 33, 33, 34, 34, 34, 75, 75, 75, 81, 81, 81, 86, 86, 86, 88, 103, 103, 116, 116, 116, 119, 119, 119, 125, 125, 126, 126, 126, 127, 127, 127, 133, 143, 143, 143, 144, 144, 144, 152, 152, 152, 155, 155, 163, 165, 165, 165, 176, 176, 176, 176, 176, 176, 179, 183, 183, 183, 190, 190, 190, 200, 200, 200, 201, 204, 229, 229, 229, 229, 229, 237, 237, 237, 259, 259, 259, 259, 259, 259, 259, 259], "ζ = 1/2*": [-27, 16, 26, 26, 39, 39, 44, 47, 47, 48, 56, 77, 77, 79, 83, 83, 83, 86, 87, 87, 87, 88, 100, 100, 110, 110, 110, 112, 122, 126, 127, 127, 128, 130, 130, 130, 136, 136, 138, 143, 144, 144, 146, 147, 147, 153, 158, 158, 159, 159, 166, 167, 167, 169, 169, 172, 172, 174, 174, 174, 179, 179, 179, 185, 191, 191, 194, 198, 198, 199, 204, 223, 231, 231, 236, 236, 239, 239, 243, 257, 257, 257, 258, 258, 260, 260, 262], "ζ = 1": [-40, 25, 25, 34, 51, 52, 61, 61, 62, 62, 70, 72, 74, 74, 76, 76, 79, 89, 90, 90, 93, 93, 96, 99, 102, 102, 112, 113, 115, 119, 119, 121, 129, 131, 132, 140, 140, 140, 144, 144, 144, 148, 148, 149, 150, 151, 151, 154, 154, 157, 158, 158, 163, 166, 170, 170, 173, 174, 174, 174, 175, 179, 179, 183, 190, 190, 191, 195, 195, 197, 204, 217, 232, 232, 242, 242, 245, 246, 252, 252, 252, 253, 255, 255, 261, 261, 264]}, "(ζ, ζ, 0)": {"ζ = 0": [0, 0, 0, 16, 16, 33, 33, 33, 34, 34, 34, 75, 75, 75, 81, 81, 81, 86, 86, 86, 88, 103, 103, 116, 116, 116, 119, 119, 119, 125, 125, 126, 126, 126, 127, 127, 127, 133, 143, 143, 143, 144, 144, 144, 152, 152, 152, 155, 155, 163, 165, 165, 165, 176, 176, 176, 176, 176, 176, 179, 183, 183, 183, 190, 190, 190, 200, 200, 200, 201, 204, 229, 229, 229, 229, 229, 237, 237, 237, 259, 259, 259, 259, 259, 259, 259, 259], "ζ = 1/2*": [-29, -21, 29, 34, 34, 42, 50, 53, 53, 66, 73, 75, 77, 78, 79, 80, 83, 83, 87, 88, 90, 94, 100, 101, 103, 103, 108, 116, 120, 123, 125, 125, 127, 129, 131, 135, 137, 140, 142, 145, 145, 147, 147, 149, 149, 152, 154, 156, 158, 161, 162, 167, 167, 168, 169, 169, 169, 172, 172, 174, 175, 177, 180, 182, 190, 191, 192, 194, 197, 203, 204, 226, 228, 230, 236, 239, 242, 242, 248, 254, 254, 257, 258, 259, 260, 261, 261], "ζ = 1": [-40, 25, 25, 34, 51, 52, 61, 61, 62, 62, 70, 72, 74, 74, 76, 76, 79, 89, 90, 90, 93, 93, 96, 99, 102, 102, 112, 113, 115, 119, 119, 121, 129, 131, 132, 140, 140, 140, 144, 144, 144, 148, 148, 149, 150, 151, 151, 154, 154, 157, 158, 158, 163, 166, 170, 170, 173, 174, 174, 174, 175, 179, 179, 183, 190, 190, 191, 195, 195, 197, 204, 217, 232, 232, 242, 242, 245, 246, 252, 252, 252, 253, 255, 255, 261, 261, 264]}, "(ζ, ζ, ζ)": {"ζ = 0": [0, 0, 0, 16, 16, 33, 33, 33, 34, 34, 34, 75, 75, 75, 81, 81, 81, 86, 86, 86, 88, 103, 103, 116, 116, 116, 119, 119, 119, 125, 125, 126, 126, 126, 127, 127, 127, 133, 143, 143, 143, 144, 144, 144, 152, 152, 152, 155, 155, 163, 165, 165, 165, 176, 176, 176, 176, 176, 176, 179, 183, 183, 183, 190, 190, 190, 200, 200, 200, 201, 204, 229, 229, 229, 229, 229, 237, 237, 237, 259, 259, 259, 259, 259, 259, 259, 259], "ζ = 1/4*": [-18, -18, 24, 24, 31, 37, 37, 41, 49, 49, 56, 77, 77, 78, 79, 81, 81, 84, 88, 88, 89, 94, 94, 108, 114, 114, 115, 117, 117, 124, 124, 124, 125, 128, 128, 134, 134, 137, 142, 142, 145, 145, 145, 148, 150, 150, 157, 160, 160, 163, 165, 165, 166, 171, 172, 172, 172, 174, 174, 176, 178, 178, 181, 188, 190, 190, 194, 198, 198, 201, 205, 227, 227, 230, 234, 234, 239, 239, 243, 257, 257, 258, 259, 259, 259, 261, 261], "ζ = 1/2": [-28, -28, 28, 35, 35, 42, 42, 51, 65, 65, 75, 75, 75, 75, 76, 81, 84, 84, 86, 88, 89, 89, 103, 103, 107, 107, 114, 119, 119, 119, 119, 125, 129, 129, 130, 130, 130, 142, 144, 144, 144, 148, 148, 150, 152, 152, 153, 155, 159, 159, 165, 167, 167, 168, 170, 170, 170, 172, 172, 172, 172, 180, 182, 182, 189, 191, 191, 197, 197, 201, 206, 225, 225, 232, 235, 235, 246, 247, 247, 252, 252, 257, 258, 259, 259, 262, 262]}}, "density_of_states": {"bin_width_cm-1": 20, "percent_of_modes": [0, 4, 4, 7, 10, 6, 11, 14, 14, 8, 2, 6, 10, 2], "percent_imaginary": 1.9}, "mean_frequency_cm-1": null, "zero_point_energy_meV_per_atom": null, "vibrational_entropy_J_per_K_mol_atoms": null, "isochoric_heat_capacity_J_per_K_mol_atoms": null}, "ground_state": {"method": "r²SCAN", "program": "our DFT code", "energy_above_hull_meV_per_atom": 46, "magnetic_order": "none"}, "notes_on_the_results": {"notes": ["The imaginary modes weren't calculated again with more k-points, although too few can make one where the bands are steep.", "There are imaginary modes at 2 of the 3 wavevectors that were calculated. The lowest calculated mode is 40i cm⁻¹ at X. It has 86% of its kinetic energy on Hf, and moves the atoms mostly across the wavevector. Hf moves furthest. So the crystal, as calculated, would distort at 0 K, unless zero-point motion prevents it. Heat can make such a structure stable, which harmonic phonons can't show.", "The sums over the modes don't count as values, since they need every mode to be real. With every imaginary mode, which is 1.9% of all, taken as a real one of the same size, the sums over the zone give a mean frequency of 148 cm⁻¹, a zero-point energy of 27.5 meV per atom, and at 298 K an entropy of 37.4 and a heat capacity of 23.7 J/(K·mol of atoms). The lowest gap in the spectrum runs from 206 to 217 cm⁻¹."]}, "run_times": {"this_property": ["Our DFT code, r²SCAN single point, 28 runs: from 48 s (29 atoms, 6×6×6 k-mesh) to 11 min (58 atoms, 108 k-points) on 16 vCPUs, summing to 2.4 h.", "phonopy, phonon spectrum and thermal properties from given force constants (29 atoms): 5 s on 4 vCPUs (Intel Xeon).", "phonopy, phonon density of states from given force constants (29 atoms): 3 s on 4 vCPUs (Intel Xeon).", "phonopy, phonon dispersion from given force constants (29 atoms): 3 s on 4 vCPUs (Intel Xeon).", "Together these used 38 vCPU-hours."]}}